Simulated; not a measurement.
{"formula": "FeNi3", "space_group": "Pm-3m", "property": "relaxed structure and ground state", "method": {"name": "MS2", "program": "VASP 6.6.1", "in_general": "The crystal is relaxed with density functional theory in VASP, a plane-wave PAW code, using MS2, a meta-GGA functional, with spin. DFT starts from a learned potential's guess (PET-MAD or PET-OMat) where that lies near the starting structure, and from the starting structure too where the guess goes far. A few collinear magnetic orders are tried wherever a moment survives, and the relaxation keeps the starting symmetry unless such an order lowers it. All this is at 0 K, for perfectly ordered crystals, without zero-point energy, spin–orbit coupling, a Hubbard U or long-range dispersion forces. VASP gives the energies, forces and stresses, and our own optimiser moves the atoms and the cell, with the stress corrected for the finite cutoff. In our tests, runs on one structure settled in states up to 0.17 eV per atom apart, and volumes were up to 8% too small.", "caveats": ["In our tests on magnetic metals, MS2's runs in VASP on one structure settled in states up to 0.17 eV per atom apart."]}, "structure": {"cell": {"a": 3.5}, "sites": [["Fe", "1a", 0, 0, 0], ["Ni", "3c", 0, 0.5, 0.5]], "relaxed_in": "MS2", "starting_structure": "a measured one from the Crystallography Open Database", "before_relaxation": {"space_group": "Pm-3m", "cell": {"a": 3.545}, "sites": [["Fe", "1a", 0, 0, 0], ["Ni", "3c", 0, 0.5, 0.5]]}}, "values": {"volume_Å3_per_atom": 10.72, "density_g_per_cm3": 8.98, "formation_energy_eV_per_atom": -0.096, "band_gap_eV": 0.0, "magnetic_order": "ferromagnetic", "net_spin_moment_μB_per_formula_unit": 5.43, "largest_atomic_spin_moment_μB": 3.05}, "measured": ["Measured at an unlisted temperature: a = 3.545 Å (Ahmed and Bevan, Mineralogical Magazine, 1981; COD 9013941). The relaxed volume is 3.8% smaller."], "notes_on_the_results": {"notes": ["Relaxed FeNi₃: space group Pm-3m, 4 atoms in the primitive cell, 10.72 Å³ per atom, 8.98 g/cm³", "Neighbours: Fe has 12 Ni at 2.48 Å [cuboctahedron]. Ni has 4 Fe at 2.48 Å and 8 Ni at 2.48 Å [cuboctahedron]. The shortest Fe–Fe distance is 3.50 Å.", "Formation energy: −0.096 eV per atom, from ferromagnetic bcc Fe (space group Im-3m) and ferromagnetic fcc Ni (space group Fm-3m).", "Magnetism: ferromagnetic, with a net moment of 5.43 μB per formula unit (μ₀M = 1.474 T). The moments within atomic spheres, whose radii are about 0.4 of each atom's shortest bond and so grow with it, are Fe 3.05, Ni 0.86 μB.", "This is the lowest state found from seven collinear starts. On the structure relaxed from parallel spins, rougher runs with fewer k-points give the states these energies in meV per Fe or Ni atom, by the share of Fe–Fe pairs that are opposed: parallel, 0; 1/6 at 3.50 Å, +60; 1/3 at 3.50 Å, +113; 2/3 at 3.50 Å, +127; all at 3.50 Å, +137. With each relaxed and with the full k-points, the best other state of short period lies 111 meV per Fe or Ni atom higher. An order that turns over less often, as with two layers up and two down, or unevenly, as with one spin in four, lies closer to parallel spins, at +60 meV per Fe or Ni atom in the rougher runs, but isn't counted as the best other state. The list leaves out the state without moments, which lies at +375.", "Band gap (MS2): none, so it is a metal. The density of states at the Fermi level, averaged over about 0.1 eV, is 0.57 per eV per atom. Its spin polarisation is 49%, in favour of the minority spin."]}, "run_times": {"this_calculation": ["VASP, MS2 single point, 10 runs (light settings): from 64 s (4 atoms, 108 k-points, spin-polarised) to 13 min (8 atoms, 432 k-points, spin-polarised) on 4 vCPUs (AMD EPYC), summing to 45 min.", "VASP, MS2 single point, 2 runs (spin-polarised): 14 min (16 atoms, 256 k-points, light settings) and 14 min (8 atoms, 512 k-points) on 16 vCPUs (AMD EPYC).", "The learned potential PET-OMat, finite-difference Hessian to precondition DFT's relaxation, 4 runs: from 10 s (8 atoms) to 12 s (4 atoms) on 4 vCPUs (AMD EPYC), summing to 43 s.", "VASP, MS2 relaxation (4 atoms, 500 k-points, spin-polarised, 3 steps): 8.5 min on 4 vCPUs (AMD EPYC).", "VASP, MS2 relaxation, 3 runs (spin-polarised): from 9.5 min (4 atoms, 2,916 k-points, 3 steps) to 33 min (8 atoms, 512 k-points, 3 steps) on 16 vCPUs (AMD EPYC), summing to 63 min.", "VASP, MS2 single point with band energies (4 atoms, 2,916 k-points, bands at 118 k-points, spin-polarised): 5.5 min on 16 vCPUs (AMD EPYC).", "Together these used 29 vCPU-hours."]}}